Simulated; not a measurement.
{"formula": "C20H18N4O4", "space_group": "P-1", "property": "effective masses", "method": {"name": "r²SCAN+rVV10 without spin–orbit coupling or phonons, as the bare bands' conductivity masses, averaged over each edge's carriers at 300 K", "program": "The DFT code and BoltzTraP2 26.3.1"}, "notes": ["A carrier's mass is the harmonic mean over directions.", "The distance to the next band is the least at one k-point, among the states within 0.1 eV of the edge.", "Values are capped at 50 mₑ. A heavier mass is only rough, and the interpolation's noise can make it far too light.", "Coordinates of k are in the reciprocal axes of the conventional cell.", "The remaining notes are on the crystal's structure and ground state.", "In a crystal of molecules, the gap in r²SCAN+rVV10 was typically 35 to 45% narrower than by G₀W₀ in our tests."], "caution": "Some of these results are doubtful; see the notes after them.", "values": {"electron_mass_mₑ": 1.7, "electron_masses_by_direction_mₑ": {"at 24° from [110]": 0.75, "at 10° from [1−10]": 2.6, "at 3° from the normal to the ab plane": 23}, "electron_density_of_states_mass_mₑ": 2.6, "effective_density_of_conduction_states_at_300_K_per_cm3": 1e+20, "conduction_bottom_at": "Γ", "distance_to_the_next_conduction_band_eV": 1.33, "hole_mass_mₑ": 8.7, "hole_masses_by_direction_mₑ": {"at 11° from a": 3.8, "at 17° from b": 16, "at 9° from the normal to the ab plane": "over 50"}, "hole_density_of_states_mass_mₑ": 10, "effective_density_of_valence_states_at_300_K_per_cm3": 8.5e+20, "valence_top_at": "near k = (0.33, −0.05, 0.43)", "distance_to_the_next_valence_band_eV": 0.21}, "structure": {"cell": {"a": 6.561, "b": 8.47, "c": 8.544, "alpha": 67.27, "beta": 69.98, "gamma": 86.25}, "sites": [["C", "2i", -0.0013, 0.1025, 0.237], ["C", "2i", 0.0766, 0.529, 0.5289], ["C", "2i", 0.2261, 0.9014, 0.1544], ["C", "2i", 0.2374, 0.5657, 0.694], ["C", "2i", 0.2989, 0.5676, 0.8345], ["C", "2i", 0.3222, 0.7306, 0.2164], ["C", "2i", 0.3615, 0.6669, 0.5131], ["C", "2i", 0.3941, 0.2315, 0.3929], ["C", "2i", 0.4843, 0.6694, 0.7879], ["C", "2i", 0.4534, 0.2296, 0.5347], ["H", "2i", 0.103, 0.8872, 0.6374], ["H", "2i", 0.0973, 0.8989, 0.844], ["H", "2i", 0.1246, 0.2083, 0.1596], ["H", "2i", 0.202, 0.4953, 0.9747], ["H", "2i", 0.2739, 0.6519, 0.1584], ["H", "2i", 0.2504, 0.1542, 0.4225], ["H", "2i", 0.3609, 0.1514, 0.6741], ["H", "2i", 0.4989, 0.7558, 0.1606], ["H", "2i", 0.4637, 0.3258, 0.1066], ["O", "2i", 0.0976, 0.9417, 0.2901], ["O", "2i", 0.2654, 0.9905, 0.996], ["N", "2i", 0.0619, 0.4813, 0.6996], ["N", "2i", 0.2569, 0.6403, 0.4097]], "relaxed_in": "r²SCAN+rVV10", "starting_structure": "a measured one from the Crystallography Open Database"}, "ground_state": {"method": "r²SCAN+rVV10", "program": "dft", "energy_above_hull_meV_per_atom": 208, "magnetic_order": "none"}, "notes_on_the_results": {"notes": ["Holes, whose edge lies at a point near k = (0.33, −0.05, 0.43): 3.84 mₑ at 11° from a, 15.8 at 17° from b and 52 at 9° from the normal to the ab plane, with a harmonic mean of 8.74. Their density-of-states mass, with all bands and valleys, is 10.5 mₑ. At the edge's own wavevector, the next band lies 0.42 eV lower. Among the states within 0.1 eV of the edge, that vertical distance falls to about 0.21 eV.", "The remaining notes are on the crystal's structure and ground state.", "Its volume ends 6% smaller than in the measured structure from which it began. The calculation leaves out thermal and zero-point expansion."], "on_the_method": {"known_error": "We have no test on crystals of molecules or on bands as narrow as its holes', whose masses depend strongly on the functional, and whose real carriers often hop as small polarons."}}, "run_times": {"this_property": ["r²SCAN+rVV10 single point with band energies, 6 runs (46 atoms, 36 k-points): from 7 s (bands at 1 k-point) to 23 s (bands at 320 k-points) on 16 vCPUs (AMD EPYC), summing to 1.8 min.", "BoltzTraP2, band interpolation and Boltzmann transport (46 atoms, 4 bands, 587 irreducible k-points): 7 s on 4 vCPUs (AMD EPYC).", "Together these used 29 vCPU-minutes."]}}